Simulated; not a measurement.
{"formula": "Na3ThTi2Te6", "space_group": "C2/m", "property": "effective masses", "method": {"name": "r²SCAN+rVV10 without spin–orbit coupling or phonons, as the bare bands' conductivity masses, averaged over each edge's carriers at 300 K", "program": "The DFT code and BoltzTraP2 26.3.1"}, "notes": ["A carrier's mass is the harmonic mean over directions.", "The distance to the next band is the least at one k-point, among the states within 0.1 eV of the edge.", "The masses are averaged over magnetic domains.", "A density-of-states mass is that of one band with both spins which would hold as many carriers.", "The moments are held in their order, which a real crystal may have lost at 300 K. Another order, even of nearly the same energy, can halve or double a heavy mass.", "In reality an actinide's 5f bands are much changed by spin–orbit coupling and by correlation, which are left out, so the figures for any edge that is made of them are only a rough guide.", "Coordinates of k are in the reciprocal axes of the conventional cell.", "The remaining notes are on the crystal's structure and ground state.", "r²SCAN+rVV10 can choose the wrong magnetic order, or give one to a crystal that really has none."], "caution": "Some of these results are doubtful; see the notes after them.", "structure": {"cell": {"a": 7.338, "b": 12.754, "c": 7.85, "beta": 108.34}, "sites": [["Na", "2a", 0, 0, 0], ["Na", "4g", 0, 0.3431, 0], ["Th", "2d", 0, 0.5, 0.5], ["Ti", "4h", 0, 0.1723, 0.5], ["Te", "4i", 0.2183, 0, 0.7219], ["Te", "8j", 0.2454, 0.1768, 0.2711]], "relaxed_in": "r²SCAN+rVV10", "starting_structure": "a calculated one from the Alexandria database"}, "values": {"electron_mass_mₑ": 4.4, "electron_masses_by_direction_mₑ": {"along b": 3.0, "at 2° from a": 3.4, "at 2° from the normal to the ab plane": 16}, "electron_density_of_states_mass_mₑ": 5.3, "effective_density_of_conduction_states_at_300_K_per_cm3": 3e+20, "conduction_bottom_at": "zone-boundary point k = (0.5, 0.5, −0.5)", "distance_to_the_next_conduction_band_of_its_spin_eV": 0.12, "distance_to_the_conduction_bottom_of_the_other_spin_eV": 0.27, "hole_mass_mₑ": 1.3, "hole_masses_by_direction_mₑ": {"along a": 0.72, "along b": 1.1, "normal to the ab plane": 12}, "hole_density_of_states_mass_mₑ": 1.8, "effective_density_of_valence_states_at_300_K_per_cm3": 6e+19, "valence_top_at": "zone-boundary point k = (0, 1, 0)", "distance_to_the_next_valence_band_of_its_spin_eV": 0.23, "distance_to_the_valence_top_of_the_other_spin_eV": 0.91}, "ground_state": {"method": "r²SCAN+rVV10", "program": "dft", "energy_above_hull_meV_per_atom": 28, "magnetic_order": "ferromagnetic", "kind_of_order_is_decided_in_this_method": false}, "notes_on_the_results": {"notes": ["The gap of these bands, 0.20 eV, is well under HSE06's, 0.80, but HSE06 can overstate the gaps of such compounds, so either may be the nearer.", "The real crystal may be a metal, without these band edges.", "The remaining notes are on the crystal's structure and ground state.", "The magnetic order is undecided, since the lowest states are too close to rank with confidence.", "The gap depends on the order: in r²SCAN+rVV10 and on the same k-points, another state, with opposed spins and no net moment, has a gap that is 0.18 eV wider.", "A distortion to a lower symmetry strains the crystal by up to 0.4% and shifts atoms by up to 0.10 Å, which is averaged out in the structure that is given.", "Calculated moments can open a gap as narrow as this crystal's in one that is really a metal, as r²SCAN's do in TaSe₂, though a real gap may also be wider."], "on_the_method": {"known_error": "We have no test on magnets or on bands as narrow as its electrons', whose masses depend strongly on the functional, and whose real carriers often hop as small polarons."}}, "run_times": {"this_property": ["r²SCAN+rVV10 single point with band energies, 5 runs (12 atoms, 120 k-points, spin-polarised): from 44 s (bands at 92 k-points) to 95 s (bands at 320 k-points) on 16 vCPUs (Intel Xeon), summing to 5.1 min.", "BoltzTraP2, band interpolation and Boltzmann transport (12 atoms, 8 bands, 624 irreducible k-points): 9 s on 4 vCPUs (AMD EPYC).", "Together these used 82 vCPU-minutes."]}}